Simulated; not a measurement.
{"formula": "Sc6Si2AsSe3", "space_group": "C2/m", "property": "electric field gradients and quadrupole couplings", "method": {"name": "r²SCAN", "program": "dft", "known_error": "In our tests on 74 crystals, 83 quadrupole couplings of various elements lay typically 10% from the measured ones, and within 25% four times in five, though small ones can be far off."}, "notes": ["The gradients are for atoms at rest. Vzz is the tensor's principal value of largest size. A coupling is the size of eQVzz/h, for the isotope's tabulated quadrupole moment Q (Stone, IAEA, INDC(NDS)-0833, 2021). A site's number counts its element's sites in the structure's order."], "caution": "Some of these results are doubtful; see the notes after them.", "values": {"sites": {"Sc1": {"Vzz_1e21_V_per_m2": 1.0, "asymmetry": 0.32, "isotope": "45Sc", "quadrupole_coupling_size_MHz": 5.31, "highest_NQR_line_MHz": 1.13}, "Sc2": {"Vzz_1e21_V_per_m2": 0.3, "asymmetry": 0.18, "isotope": "45Sc", "quadrupole_coupling_size_MHz": 1.59, "highest_NQR_line_MHz": 0.34}, "Sc3": {"Vzz_1e21_V_per_m2": -1.08, "asymmetry": 0.12, "isotope": "45Sc", "quadrupole_coupling_size_MHz": 5.74, "highest_NQR_line_MHz": 1.23}, "Si": {"Vzz_1e21_V_per_m2": -0.33, "asymmetry": 0.5}, "As": {"Vzz_1e21_V_per_m2": 0.31, "asymmetry": 0.15, "Vzz_axis": "along c", "isotope": "75As", "quadrupole_coupling_size_MHz": 2.37, "highest_NQR_line_MHz": 1.19}, "Se1": {"Vzz_1e21_V_per_m2": -0.8, "asymmetry": 0.06}, "Se2": {"Vzz_1e21_V_per_m2": 0.4, "asymmetry": 0.49}}}, "structure": {"cell": {"a": 16.95, "b": 3.859, "c": 7.794, "beta": 103.98}, "sites": [["Sc", "4i", 0.1649, 0, 0.0955], ["Sc", "4i", 0.1695, 0, 0.576], ["Sc", "4i", 0.4943, 0, 0.7549], ["Si", "4i", 0.3329, 0, 0.6656], ["As", "2a", 0, 0, 0], ["Se", "2c", 0, 0, 0.5], ["Se", "4i", 0.3347, 0, 0.1652]], "relaxed_in": "r²SCAN", "starting_structure": "a calculated one from the Alexandria database"}, "ground_state": {"method": "r²SCAN", "program": "dft", "energy_above_hull_meV_per_atom": 20, "magnetic_order": "none"}, "notes_on_the_results": {"notes": ["At As, a coarser mesh of k-points changes the gradient by 13%.", "By Löwdin's projections, As's p orbital along the axis of Vzz holds 1.40 electrons, and the two across it 1.39 each on average. These counts move charge from anions to cations, so they compare only between sites with like neighbours, and to about 0.03 electron. In our tests an imbalance of under 0.2 electron followed the gradient poorly.", "At Sc1, Sc2, Sc3, Si, Se1 and Se2, a coarser mesh of k-points may change the gradient by up to a quarter, or by 0.04 × 10²¹ V/m² where it is small."]}, "run_times": {"this_property": ["r²SCAN single point with electric field gradients, 2 runs (12 atoms): 16 s (405 k-points) and 26 s (864 k-points) on 16 vCPUs (AMD EPYC).", "r²SCAN single point (12 atoms, 405 k-points): 21 s on 16 vCPUs (AMD EPYC).", "Together these used 17 vCPU-minutes."]}}